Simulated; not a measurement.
{"formula": "FeO3", "space_group": "C2/m", "property": "lattice thermal conductivity", "of": {"temperature_K": 300}, "method": {"name": "the phonons' Boltzmann equation by relaxation times, with three-phonon and isotope scattering but none by spins, and wave-like tunnelling between branches, on forces from r²SCAN+U+rVV10", "program": "The DFT code and phono3py 4.13, with our own scripts for the force constants", "known_error": "In our tests near 300 K, some in PBEsol, crystals that were too anharmonic for this method or had imaginary modes came out at 0.3 to 4 times the measured value."}, "notes": ["An element's sites are numbered in the order in which the structure lists them.", "Wavevectors q are in the reciprocal axes of the conventional cell.", "The remaining notes are on the crystal's structure and ground state.", "A non-collinear magnetic order, of which none was calculated, may be lower.", "In our tests on oxides, the gap in r²SCAN with a U missed measured ones by 0.5 eV on average, and was about as often too wide as too narrow.", "r²SCAN+U+rVV10 can choose the wrong magnetic order, or give one to a crystal that really has none."], "caution": "Some of these results are doubtful; see the notes after them.", "structure": {"cell": {"a": 14.642, "b": 2.746, "c": 5.381, "beta": 84.79}, "sites": [["Fe", "4i", 0.1879, 0, 0.3425], ["O", "4i", -0.0085, 0, 0.1115], ["O", "4i", 0.3232, 0, 0.4191], ["O", "4i", 0.3259, 0, 0.8651]], "relaxed_in": "r²SCAN+U+rVV10 (U = 2.5 eV on Fe)", "starting_structure": "a calculated one from the Alexandria database"}, "values": {"conductivity_W_per_m_K": null}, "ground_state": {"method": "r²SCAN+U+rVV10", "program": "dft", "energy_above_hull_meV_per_atom": 288, "magnetic_order": "antiferromagnetic"}, "notes_on_the_results": {"notes": ["The conductivity isn't settled, since the fitted force constants give imaginary phonons, among them one of 30i cm⁻¹ at q = (0, 0, 1/3) (in the Brillouin zone of C2/m), with 79% of its kinetic energy on O (50% on O1 and 23% on O3) and 21% on Fe, so the crystal may be unstable at 0 K in this method, though the error from the fit or the k-points can be as large in a soft mode.", "With the imaginary modes simply left out, phono3py gives 3.4 W/(m K) at 300 K, as a mean over directions, with principal values from 0.42 to 6.8. That is by relaxation times and tunnelling, and without four-phonon scattering. It may be far off, and counts as no value. In our test in DFT, five real crystals with modes of up to 110i cm⁻¹ came out at 0.3 to 1.9 times their measured conductivities.", "The forces are those of the antiferromagnetic state that was calculated, at 0 K. Its spins or orbitals then have less symmetry than the crystal, so the fit averages the force constants over their domains, and misses the harmonic forces by 13.6%. Heat that the spins carry is left out, and so is their scattering of phonons. That scattering would lower the lattice's part, above all where the spins are disordered. In our test at 300 K, MnF₂, MnO and MnTe, and NiO and Fe₂O₃ with a U, came out at 0.7 to 1.4 times their measured conductivities, but Cr₂O₃ at 3.4 times.", "In its harmonic spectrum, by frozen waves, a mode at Γ or on the zone's boundary is too soft, beside the calculation's noise, to be sure of its frequency or that it's real.", "The remaining notes are on the crystal's structure and ground state.", "The crystal's relaxation moved far from the starting structure.", "The crystal holds O₂ or O₃ units that are hardly reduced. They gain from oxygen's fitted energy without having reacted, so it looks more stable than it is.", "In its magnetic order, a distortion strains the crystal by up to 0.3%, which is averaged out in the structure that is given."]}, "run_times": {"this_property": ["Drawing of randomly displaced supercells: 2 s on 4 vCPUs (Intel Xeon).", "r²SCAN+U+rVV10 single point, 90 runs (spin-polarised): from 21 s (48 atoms, 2×2×2 k-mesh) to 3.1 min (80 atoms, 18 k-points) on 16 vCPUs (AMD EPYC), summing to 92 min.", "PBEsol+U single point, 4 runs (16 atoms, spin-polarised): from 11 s to 13 s (both of those: 24 k-points, light settings) on 4 vCPUs (AMD EPYC), summing to 48 s.", "PBEsol+U search for the lowest filling of the orbitals, 2 runs (16 atoms, 12 k-points, spin-polarised, light settings): 5 to 10 s each on 4 vCPUs (AMD EPYC).", "PBEsol+U relaxation, 3 runs (16 atoms, spin-polarised): from 12 s (80 k-points, 2 steps) to 59 s (90 k-points, 23 steps) on 16 vCPUs (AMD EPYC), summing to 99 s.", "PBEsol+U single point with band energies, 2 runs (16 atoms, 160 k-points, spin-polarised): 22 s (bands at 46 k-points) and 30 s (bands at 145 k-points) on 16 vCPUs (AMD EPYC).", "PBEsol+U DFPT permittivity and Born charges with their ground state (16 atoms, 75 k-points, 144-point k-mesh for the field's response in a reduced basis, spin-polarised): 4.3 min on 16 vCPUs (AMD EPYC).", "phono3py, harmonic phonons, after a fit of force constants to given forces (8 atoms, 1,386 q-points): 41 s on 16 vCPUs (Intel Xeon).", "phono3py, phonon Boltzmann transport by relaxation times with three-phonon scattering, after a fit of force constants to given forces (8 atoms, 1,386 q-points): 3.1 min on 16 vCPUs (Intel Xeon).", "Together these used 27 vCPU-hours."]}}